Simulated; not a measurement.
{"fragment": "Mo(NH)(PF3)4", "formula": "MoP4HNF12", "face": "β-Mo₂N(001)", "about": "Part of a network of reactions for the thermal atomic layer deposition of Mo2N on itself. The slab was cut from the crystal at rev-vdW-DF2's lattice (a = 4.244, c = 7.987 Å), and is 10.3 Å thick, with its lowest 67% of atoms held and Mo and N outermost. In rev-vdW-DF2 it had the lowest surface energy of 12 endings with the film's own formula, of 8 low-index faces that aren't polar, each in its smallest cell. In rev-vdW-DF2's tests of this slab with Cl, CO and an adatom, a finer k-mesh than the energies' moved an energy of adsorption by up to 0.03 eV (1.3%), a wider cell (where the site was the same) by 0.01 eV (0.4%), and more held layers by 0.01 eV (0.6%), where the percentages are of those energies' mean size. In rev-vdW-DF2 3.5% of the bulk crystal's phonon modes are imaginary, down to 125i cm⁻¹, so it may distort, though this slab didn't. By that functional's static energies this ending would take up more N wherever the film is stable, so a lone fragment here binds to a face that would probably be partly covered. Vibrations are taken on a rigid slab, so by the reduced mass the stretch of a bond to one of its N, other than H's, can be a quarter or more too low. The film is taken to be this form of the crystal, though it may grow in another, or be amorphous.", "method": "Plane-wave PAW DFT. rev-vdW-DF2 made the structures and vibrations, from starts that learned potentials proposed, and r²SCAN+rVV10, optB88-vdW and RPBE are single points on those structures. optB88-vdW is close kin to rev-vdW-DF2, so their agreement shows little, and RPBE has no dispersion, so it binds large fragments too weakly. A star marks what is adsorbed. Each fragment is alone in its cell on a clean face, where a film that grows is crowded and rough. Energies are electronic, with no zero-point energy unless they say so. The slab is Mo108N54, with its lowest 108 atoms held, in a cell of 1.62 nm² by 30 Å, with a dipole correction. Its k-mesh is 2×2 shifted for structures and 2×2 shifted for energies, which are extrapolated from a Gaussian smearing of 0.2 eV. Each energy had a search for lower electronic states. rev-vdW-DF2's also tested for a magnet, and the other methods have spin only where it found one. Free molecules and solids were relaxed in rev-vdW-DF2 too, in cells and meshes of their own, and each method has one cutoff for them and the slab. Atoms count as bonded within 1.22 times the sum of their covalent radii plus 0.1 Å, and hollows of different stacking aren't told apart. Wavenumbers are with the slab held still, so by the reduced mass the stretch of a bond to one of its atoms is too low, by up to about half where that atom is much the lighter.", "search": "The learned potential PET-MAD relaxed 112 starts, which were made by docking it at random sites. It then tried 96 changes to the lowest. Another learned potential relaxed 144 more starts. DFT relaxed 5 of the proposed structures. Its state came from none of those searches' starts, but from a second search or a saddle's descent.", "known_errors": ["Against 9 binding energies of H, O and small molecules on Ru, Rh and Ir, derived from measurements, the mean absolute error was 0.33 eV (29% of the mean size) in rev-vdW-DF2, 0.49 (43%) in r²SCAN+rVV10, 0.33 (29%) in optB88-vdW and 0.29 (25%) in RPBE. In rev-vdW-DF2, all of them were too strong. RPBE's error is mostly that of NH₃ and two alkanes, which it binds too weakly or not at all. In rev-vdW-DF2, 7 differences between them of over 0.2 eV (0.61 on average) were 25% off, and 100% had the right sign. So rev-vdW-DF2 missed our pass mark (0.2 eV and 25%, with differences under 50% off and 85% right in sign). Trends between faces are barely tested. No measured case had a halogen, a precursor or a large ligand, or was on Mo or a compound.", "In all 26 whole reactions that were checked against tabulated enthalpies (of metal halides, carbonyls and RuO₄), all four methods put the way from the gaseous precursor to the film too far uphill, by a mean 1.6 to 1.9 eV a molecule (47% to 57% of the mean size). Their spread doesn't show this error, and how it's shared among the steps is unknown.", "A random 75 early fragments were searched again, about three times as hard and from another seed. In rev-vdW-DF2 that found a state over 0.1 eV lower (3% of a mean formation energy) in 6 of them, by at most 0.8 eV. The larger ones among them had had about 50 to 65 starts on PET-MAD, where later ones have 112."], "first_starts_that_became_something_else_on_PET-MAD": {"Mo(PF2)(NH)(PF3)3* + F*": 14, "Mo(PF2)(NH)(PF)(PF3)2* + 3 F*": 9, "Mo(PF2)2(NH)(PF3)2* + 2 F*": 8, "Mo(PF2)2(NH)F(PF3)2* + F*": 5, "others": 56}, "formation_energy_eV": {"reaction": "Mo(solid) + 12 HF(g) + 4 PH3(g) + NH3(g) → Mo(NH)(PF3)4* + 13 H2(g)", "rev-vdW-DF2": -10.55, "r²SCAN+rVV10": -12.06, "optB88-vdW": -11.35, "RPBE": -5.51, "range": "6.55 eV, 66% of their mean size (1.51 eV without RPBE)", "signs": "agree"}, "in_rev-vdW-DF2": {"bonded": "Mo to 4 Mo and 1 N; P to 1 Mo (×2); F to 1 Mo (×3); P to 2 Mo; N to 2 Mo", "bonds_to_the_slab_Å": {"Mo1–N(s)": [2.16], "Mo1–Mo(s)": [2.84, 2.87, 3.23, 3.36], "P3–Mo(s)": [3.13], "F4–Mo(s)": [2.31], "F6–Mo(s)": [2.31], "P7–Mo(s)": [3.02], "F14–Mo(s)": [2.26], "P15–Mo(s)": [2.29, 3.07], "N18–Mo(s)": [2.06, 2.19]}, "own_bonds_Å": {"Mo1–P3": 2.27, "F2–P3": 1.6, "P3–F4": 1.7, "P3–F5": 1.59, "Mo1–P7": 2.33, "F6–P7": 1.73, "P7–F8": 1.6, "P7–F9": 1.6, "Mo1–P11": 2.37, "F10–P11": 1.58, "P11–F12": 1.58, "P11–F13": 1.58, "F14–P15": 1.74, "P15–F16": 1.59, "P15–F17": 1.59, "Mo1–N18": 2.17}, "bader_charge_e": -1.61, "bader_charges_e": {"Mo1": 0.83, "F2": -0.8, "P3": 1.96, "F4": -0.8, "F5": -0.78, "F6": -0.79, "P7": 1.87, "F8": -0.79, "F9": -0.81, "F10": -0.79, "P11": 2.25, "F12": -0.79, "F13": -0.78, "F14": -0.77, "P15": 1.84, "F16": -0.79, "F17": -0.81, "N18": -1.22}, "work_function_eV": {"clean": 4.16, "with_it": 4.94}, "d_band_centre_of_the_bonded_atoms_when_clean_eV": -0.3, "largest_move_of_a_slab_atom_Å": 0.26, "wavenumbers_cm-1": "33 39 47 60 71 74 87 96 103 110 115 119 125 135 154 187 193 201 208 212 217 219 224 225 277 283 301 309 330 334 346 349 357 371 377 383 441 447 463 482 490 494 505 526 546 737 753 758 764 764 790 791 813 832 854 869 3381", "poses_and_their_eV_above_it_on_the_structures_mesh": [["Mo to 4 Mo and 1 N; P to 1 Mo (×2); F to 1 Mo (×3); P to 2 Mo; N to 2 Mo", 0.0], ["Mo to 2 Mo; F to 1 Mo (×3); N to 2 Mo", 0.65]], "structure_Å": "Mo1 0.00 0.00 1.87; F2 -3.11 0.28 3.09; P3 -1.99 -0.76 2.63; F4 -3.14 -1.75 1.87; F5 -2.09 -1.69 3.92; F6 2.25 -2.97 1.93; P7 0.92 -2.03 2.54; F8 1.61 -2.07 3.98; F9 0.03 -3.33 2.78; F10 -0.63 0.08 5.28; P11 0.17 0.77 4.11; F12 -0.41 2.24 4.29; F13 1.50 0.96 4.93; F14 4.40 2.39 1.91; P15 2.92 1.47 1.99; F16 3.51 0.65 3.21; F17 2.23 2.66 2.81; N18 -0.87 1.91 1.32; H19 -1.37 2.51 1.98; Mo(s) 0.24 2.57 -0.29; Mo(s) 0.35 -1.71 -0.40; N(s) 0.33 0.36 -0.23; Mo(s) 2.48 0.63 -0.10; Mo(s) -1.87 0.64 -0.17; Mo(s) -3.83 -1.66 -0.33; Mo(s) 2.46 -3.70 -0.25; Mo(s) 4.59 2.59 -0.33"}, "doubts": ["Some of these results are doubtful; see the notes after them."], "notes_on_the_results": {"doubts": ["It is 0.65 eV higher in rev-vdW-DF2 in the lowest pose found with no bond past the usual limit.", "In DFT 3 of its 5 starts didn't stay whole, and the lowest of those became Mo(PF2)2(NH)(PF3)2* + 2 F*, so this minimum may be a high and short-lived one, whose energy is no guide to how strongly the face binds it."]}, "run_times": ["a search for a fragment's poses with the learned potential PET-MAD (181 atoms): 3,974 s on 16 vCPUs (Intel Xeon).", "relaxations with a learned potential, and not DFT (181 atoms): 60 s on one shared H100.", "rev-vdW-DF2 relaxation of a slab, 6 runs (162 to 181 atoms): 446 to 2,451 s each on 16 vCPUs (AMD EPYC, Intel Xeon).", "rev-vdW-DF2 single point on a slab, with a search for lower electronic states, 3 runs (162 to 181 atoms): 199 to 1,573 s each on 16 vCPUs (AMD EPYC, Intel Xeon).", "r²SCAN+rVV10 single point on a slab, with a search for lower electronic states, 2 runs (162 to 181 atoms): 447 to 519 s each on 16 vCPUs (Intel Xeon).", "optB88-vdW single point on a slab, with a search for lower electronic states, 2 runs (162 to 181 atoms): 121 to 143 s each on 16 vCPUs (AMD EPYC).", "RPBE single point on a slab, with a search for lower electronic states, 2 runs (162 to 181 atoms): 72 to 101 s each on 16 vCPUs (AMD EPYC, Intel Xeon).", "rev-vdW-DF2 force constants of an adsorbate by finite differences in the DFT code, 4 runs (181 atoms): 1,322 to 3,429 s each on 16 vCPUs (AMD EPYC, Intel Xeon)."]}